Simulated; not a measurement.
{"formula": "AuSb2P", "space_group": "Cm", "property": "Mössbauer parameters", "of": {"nucleus": "197Au"}, "method": {"name": "r²SCAN", "program": "dft", "known_error": "Those of linear gold(I) were 11 to 38% too small, and those of square-planar gold(III) up to 1.9 mm/s off, most of all where the measured one is near zero."}, "notes": ["Spin–orbit coupling is left out, which can move the gradients at and beside Au and Sb. In our tests it moved some heavy elements' by next to nothing, and Bi's in Bi₂Se₃ by over half.", "Where the asymmetry is near 1, the signs and Vzz's axis say little.", "The line was fitted to shifts from −1.47 to +2.45 mm/s, so one outside that range may be further off."], "values": {"sites": {"Au": {"isomer_shift_mm_per_s": null, "quadrupole_splitting_mm_per_s": 1.6, "Vzz_1e21_V_per_m2": 13.3, "asymmetry": 0.94, "Vzz_axis": "along b"}}}, "structure": {"cell": {"a": 11.898, "b": 3.811, "c": 4.343, "beta": 109.94}, "sites": [["Au", "2a", 0, 0, 0], ["Sb", "2a", 0.2469, 0, 0.1842], ["Sb", "2a", 0.5154, 0, 0.5165], ["P", "2a", 0.7747, 0, 0.8176]], "relaxed_in": "r²SCAN", "starting_structure": "a calculated one from the Alexandria database"}, "ground_state": {"method": "r²SCAN", "program": "dft", "energy_above_hull_meV_per_atom": 118, "magnetic_order": "none"}, "notes_on_the_results": {"notes": ["The parameters are for atoms at rest. Velocities are for the γ ray of 77.3 keV. The splitting has the sign of eQVzz, for the ground level's tabulated quadrupole moment Q of +547 mb (Stone, IAEA, INDC(NDS)-0833, 2021).", "At Au the isomer shift comes out as +2.72 mm/s.", "By Löwdin's projections in the DFT code, Au's d orbitals hold 9.59 electrons, and dxy + dx²−y² − (dxz + dyz)/2 − dz² is −0.06, with z along the axis of Vzz. These counts move charge from anions to cations, so they compare only between sites with like neighbours, and to about 0.03 electron. A positive imbalance makes Vzz more positive, but uneven p orbitals, which aren't counted, often outweigh it.", "The isomer shift is against a source in Pt, from the density at the nucleus by a straight line that is fitted to the measured shifts of 12 sites. It misses those by nearly a fifth of their range, so the shift isn't given as a value."]}, "run_times": {"this_property": ["r²SCAN single point with electric field gradients (4 atoms, 11,979 k-points): 4.9 min on 16 vCPUs (Intel Xeon).", "r²SCAN single point with electric field gradients on a coarser k-mesh as a check (4 atoms, 4,608 k-points): 3.8 min on 4 vCPUs (Intel Xeon).", "r²SCAN single point (4 atoms, 2,700 k-points): 35 s on 16 vCPUs (Intel Xeon).", "Together these used 1.7 vCPU-hours."]}}